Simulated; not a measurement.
{"formula": "Sr6YRh(BO3)6", "space_group": "R-3", "property": "point defect", "of": {"defect": "Li on Sr's site"}, "method": {"name": "r²SCAN supercell at one k-point, searched from several starting structures in PBEsol, corrected for its size, and set against HSE06's band edges", "program": "VASP 6.6.1, with our DFT code for the band edges and the permittivity, and pydefect 0.10.1 for the correction", "known_error": "Twenty-four acceptors' levels were 0.26 eV from measured ones on average, and mostly too deep, and localised holes were up to 0.8 eV too deep; formation energies were 0.5 eV off for Schottky and Frenkel pairs, nearly all in halides, and a like calculation of neutral oxygen vacancies was 0.8 eV off."}, "notes": ["Charges from +1 to −1 were calculated, in a supercell of 128 atoms whose images lie 12.2 Å apart. There, at one mean-value k-point, away from Γ, VASP relaxed nine defect structures with PBEsol, and then, with r²SCAN, the best at each charge that the defect held. A relaxation stops, often at its first step in the second functional, once it is predicted to gain under 4 meV more in the first or 8 meV in the second, and that gain is counted. One that runs out of steps may have up to 50 meV left. The size correction (after Kumagai and Oba) uses a static permittivity of 10.1 to 10.3 by axis.", "Only the nearest neighbours are listed, so longer bonds may be left out. In such a compound of Rh, HSE06's gap may be too wide as well as too narrow, and the levels' depths err with it. The edges' error also passes into the formation energies of charged states, and of those with a shallow or localised carrier.", "The remaining notes are on the crystal's structure and ground state.", "In our tests on compounds of Rh, Ir, Pd, Pt or Au with oxygen or a halogen, the gap in r²SCAN was typically 30 to 50% narrower than HSE06's, which may itself be too wide."], "caution": "Some of these results are doubtful; see the notes after them.", "structure": {"cell": {"a": 12.231, "c": 9.116}, "sites": [["Sr", "18f", 0.0427, 0.4708, 0.3034], ["Y", "3a", 0, 0, 0], ["Rh", "3b", 0, 0, 0.5], ["B", "18f", 0.0562, 0.1928, 0.2408], ["O", "18f", 0.0071, 0.2631, 0.1873], ["O", "18f", 0.0322, 0.8726, 0.1534], ["O", "18f", 0.0419, 0.1631, 0.3895]], "relaxed_in": "r²SCAN", "starting_structure": "a calculated one from the Materials Cloud three-dimensional crystals database, as copied in the data set Massive Atomic Diversity"}, "values": {"host_band_gap_eV": 4.39, "stable_charges": [0, -1], "further_charges_may_be_stable": true, "transition_levels": [{"charges": "0/-1", "above_valence_band_eV": 1.42, "below_conduction_band_eV": 2.98, "kind": "hole localised at the defect"}], "formation_energy_with_fermi_level_at_valence_band_top_eV": {"0": 1.52, "-1": 2.94}, "formation_energy_with_fermi_level_in_mid_gap_eV": 0.74, "growth_for_these_energies": {"favours_the_defect": "most", "chemical_potentials_from_elements_at_0_K_eV": {"Li": -2.87, "Sr": -5.78}, "in_equilibrium_with": ["O₂ gas at 1000 K and 1 bar", "solid Sr₃Rh₁₆O₃₂ from the Materials Project", "solid LiBO₂ from the Materials Project", "solid LiSrBO₃ from the Materials Project", "solid LiSrY₂(BO₃)₃ from the Materials Project"]}, "unpaired_electrons": {"0": 1, "-1": 0}, "capture_of_a_carrier": {"charge_before": 0, "captures": "electron", "zero_phonon_line_eV": 2.98, "relaxation_energy_eV": 0.92, "mean_phonon_energy_meV": 96, "huang_rhys_factor": 9.6, "classical_barrier_to_nonradiative_capture_eV": 1.15, "emission_peak_if_radiative_eV": 2.06, "emission_width_at_300_K_eV": 0.72}}, "ground_state": {"method": "r²SCAN", "program": "our DFT code", "energy_above_hull_meV_per_atom": 0, "magnetic_order": "none"}, "notes_on_the_results": {"notes": ["Aligned by the mean electrostatic potential, HSE06's valence-band top lies 1.10 eV below r²SCAN's, and its conduction-band bottom 0.54 eV above r²SCAN's, whose gap is 2.75 eV with the supercell's settings. Unless it is said below, a deep level stays put while those edges move, so its depth changes by that edge's shift.", "At the level (0/−1) the hole is localised on a single Rh (one with 6 O neighbours). Its energy is taken from the orbital that it empties, in the distorted cell with that orbital filled, since r²SCAN would spread it out, and moves with the valence-band top from r²SCAN to HSE06. It isn't known whether the defect can turn positive, since no starting structure put a second hole into the first one's distortion.", "At a charge of −1, it has 3 O at 2.00 Å and 1 B at 2.91 Å, where Sr had 9 O at 2.55 to 2.87 Å and 3 B at 2.91 to 3.06 Å (of which 2 B are now 3.35 to 3.75 Å away and 6 O are now 3.04 to 3.62 Å away), and lies 0.9 Å off the site. At a charge of 0 the defect has the localised hole. 70% of its orbital is on one Rh, with 12% on one O nearby. The Rh's 6 bonds to O, of 2.04 to 2.08 Å, shorten by between 0.02 and 0.11 Å.", "At a charge of 0 the defect can capture an electron from the conduction-band bottom, which frees 2.98 eV. The atoms then move, by 2.2 amu^½ Å in mass-weighted distance, and give 0.92 eV to phonons, so the emission peaks at 2.06 eV. Of that relaxation, 0.33 eV is the correction for the cell's size, mostly for the ions' polarisation beyond it. The motion and its forces are only those within the cell. By the forces that set off that motion, the phonons' mean energy is 96 meV, and so the Huang–Rhys factor is 9.6. That makes the band 0.70 eV wide at half its height in the cold, and 0.72 eV at 300 K. The two states' parabolas cross 1.1 eV up, which is the classical barrier to capture without light. Any error in HSE06's gap passes into these energies. Stiff modes rule the phonons' mean energy, so the Huang–Rhys factor is a lower bound. The electron is taken from its band's edge, though by this method it first traps itself in this crystal, by 1.42 eV, which would lower the zero-phonon line by as much. In our tests in GaN, this method's emission peaks were 0.15 to 0.9 eV too low.", "By this method a hole also traps itself in the perfect crystal, by 0.83 eV, so no more than the rest of its depth binds it to the defect.", "O₂ is taken as no richer than at 1000 K and 1 bar, and all else is at 0 K. With the Fermi level less than 1.46 eV below the conduction-band bottom its energy is below zero, so it would form until it had pushed the Fermi level back."]}, "run_times": {"this_property": ["Our DFT code, r²SCAN single point (32 atoms, 3×3×3 k-mesh): 12 s on 4 vCPUs (AMD EPYC).", "Our DFT code, HSE06 single point with band energies (32 atoms, 3×3×3 k-mesh, bands at 2 k-points): 1.7 min on 16 vCPUs (AMD EPYC).", "Our DFT code, r²SCAN single point with band energies (32 atoms, 4×4×4 k-mesh, bands at 4 k-points): 8 s on 16 vCPUs (AMD EPYC).", "Our DFT code, r²SCAN DFPT Γ-point phonons, permittivity and Born charges with their ground state (32 atoms, 54 k-points, further k-points of its own for the field's response): 95 s on 16 vCPUs (AMD EPYC).", "pydefect, finite-size charge corrections, 25 runs: 2 to 4 s each on 4 vCPUs, summing to 62 s.", "Its runs, timed or not, include those on the perfect crystal, and any on an element, but not those behind its hull of competing phases."]}}